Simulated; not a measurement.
{"formula": "BaGdZn3GaO7", "space_group": "P6_3mc", "property": "phonon spectrum", "method": {"name": "harmonic phonons by finite displacements in r²SCAN", "program": "Our DFT code for the forces and phonopy 4.13 for the interpolation, with our own scripts for the force constants and sums", "known_error": "In our tests of r²SCAN, 11 of 136 crystals with a measured structure had an imaginary mode, and in 7 crystals whose lowest mode was at 20i to 73i cm⁻¹, VASP's lay within 9 cm⁻¹ of it."}, "notes": ["The force constants are from frozen waves at 4 distinct wavevectors, on a superlattice that is at least 12 Å across.", "The LO–TO splitting is from Born charges and ε∞ found by perturbation theory in our DFT code with PBEsol, on the crystal as relaxed in PBEsol, so the longitudinal modes and the highest frequency are less sure than the rest.", "The zone's boundary is listed only where a wave doubles the cell.", "The dispersion's lines are in the reciprocal axes of the conventional cell, and run from Γ up to the wave that doubles the primitive cell. A point with * is interpolated, which is least sure for the lowest branches, and can make a real mode imaginary. At ζ = 0 the longitudinal modes have their shift for that direction.", "A negative frequency is an imaginary one.", "The remaining notes are on the crystal's structure and ground state.", "The gap in r²SCAN is typically 20 to 30% too narrow, by our tests.", "r²SCAN can choose the wrong magnetic order, or give one to a crystal that really has none."], "caution": "Some of these results are doubtful; see the notes after them.", "values": {"has_imaginary_modes": true, "most_imaginary_frequency_cm-1": -80, "most_imaginary_at": "M", "highest_frequency_cm-1": 687, "optical_frequencies_at_gamma_cm-1": [-79, -52, 15, 15, 28, 28, 67, 68, 68, 84, 84, 86, 86, 93, 104, 104, 108, 108, 117, 124, 128, 143, 143, 150, 153, 153, 169, 175, 175, 182, 199, 199, 211, 211, 228, 235, 240, 240, 263, 270, 275, 275, 275, 275, 318, 406, 406, 416, 416, 441, 441, 441, 441, 441, 487, 487, 493, 493, 517, 517, 532, 561, 561, 569, 569, 572, 577, 611, 615, 615, 621, 621, 637, 680, 687], "frequencies_at_zone_boundary_cm-1": {"M": [-80, -29, 45, 45, 56, 60, 65, 67, 83, 87, 91, 99, 102, 103, 104, 108, 109, 112, 118, 127, 128, 133, 137, 144, 149, 160, 162, 166, 166, 169, 171, 173, 183, 185, 194, 208, 217, 223, 230, 230, 238, 240, 254, 255, 261, 274, 313, 338, 407, 417, 423, 441, 443, 444, 444, 455, 472, 481, 487, 493, 532, 532, 533, 539, 552, 555, 559, 567, 578, 587, 602, 616, 616, 617, 666, 668, 677, 682], "A": [-68, -68, 18, 18, 18, 18, 51, 51, 51, 51, 67, 67, 86, 86, 86, 86, 113, 113, 113, 113, 114, 114, 121, 121, 136, 136, 136, 136, 141, 141, 190, 190, 190, 190, 221, 221, 226, 226, 226, 226, 264, 264, 275, 275, 275, 275, 311, 311, 411, 411, 411, 411, 441, 441, 441, 441, 490, 490, 490, 490, 517, 517, 541, 541, 565, 565, 565, 565, 577, 577, 618, 618, 618, 618, 633, 633, 685, 685], "L": [-55, -55, 48, 48, 50, 50, 66, 66, 78, 78, 93, 93, 97, 97, 101, 101, 121, 121, 125, 125, 137, 137, 139, 139, 155, 155, 162, 162, 169, 169, 171, 171, 179, 179, 199, 199, 223, 223, 226, 226, 244, 244, 254, 254, 268, 268, 325, 325, 416, 416, 427, 427, 443, 443, 450, 450, 478, 478, 490, 490, 532, 532, 534, 534, 557, 557, 560, 560, 584, 584, 610, 610, 616, 616, 666, 666, 679, 679]}, "dispersion_cm-1": {"(ζ, 0, 0)": {"ζ = 0": [-79, -52, 0, 0, 0, 15, 15, 28, 57, 67, 68, 68, 84, 84, 86, 92, 93, 104, 104, 108, 108, 117, 124, 128, 143, 145, 150, 153, 153, 169, 175, 175, 182, 199, 211, 211, 228, 234, 235, 240, 240, 263, 270, 275, 275, 275, 288, 318, 406, 406, 416, 427, 441, 441, 441, 441, 470, 487, 487, 493, 517, 517, 527, 532, 561, 561, 569, 572, 577, 584, 611, 615, 621, 621, 637, 658, 680, 687], "ζ = 1/4*": [-73, -52, 31, 37, 45, 46, 53, 58, 70, 75, 82, 87, 89, 95, 101, 104, 105, 109, 114, 117, 120, 123, 130, 132, 135, 145, 147, 157, 162, 167, 170, 180, 191, 192, 203, 216, 217, 230, 231, 234, 237, 256, 259, 262, 269, 274, 301, 331, 407, 412, 420, 438, 441, 441, 442, 447, 469, 484, 487, 493, 523, 524, 530, 536, 557, 559, 566, 570, 575, 587, 607, 614, 616, 620, 652, 664, 679, 685], "ζ = 1/2": [-80, -29, 45, 45, 56, 60, 65, 67, 83, 87, 91, 99, 102, 103, 104, 108, 109, 112, 118, 127, 128, 133, 137, 144, 149, 160, 162, 166, 166, 169, 171, 173, 183, 185, 194, 208, 217, 223, 230, 230, 238, 240, 254, 255, 261, 274, 313, 338, 407, 417, 423, 441, 443, 444, 444, 455, 472, 481, 487, 493, 532, 532, 533, 539, 552, 555, 559, 567, 578, 587, 602, 616, 616, 617, 666, 668, 677, 682]}, "(ζ, ζ, 0)": {"ζ = 0": [-79, -52, 0, 0, 0, 15, 15, 28, 57, 67, 68, 68, 84, 84, 86, 92, 93, 104, 104, 108, 108, 117, 124, 128, 143, 145, 150, 153, 153, 169, 175, 175, 182, 199, 211, 211, 228, 234, 235, 240, 240, 263, 270, 275, 275, 275, 288, 318, 406, 406, 416, 427, 441, 441, 441, 441, 470, 487, 487, 493, 517, 517, 527, 532, 561, 561, 569, 572, 577, 584, 611, 615, 621, 621, 637, 658, 680, 687], "ζ = 1/3*": [-79, 33, 52, 52, 60, 62, 62, 87, 88, 88, 94, 94, 97, 103, 110, 110, 114, 114, 118, 121, 133, 133, 140, 140, 156, 156, 160, 162, 170, 170, 178, 185, 185, 188, 188, 202, 216, 217, 217, 227, 243, 243, 254, 256, 260, 260, 329, 329, 414, 414, 439, 439, 444, 449, 449, 452, 463, 463, 496, 498, 535, 535, 543, 543, 547, 547, 554, 568, 581, 581, 602, 616, 618, 618, 671, 671, 675, 677], "ζ = 1/2": [-80, -29, 45, 45, 56, 60, 65, 67, 83, 87, 91, 99, 102, 103, 104, 108, 109, 112, 118, 127, 128, 133, 137, 144, 149, 160, 162, 166, 166, 169, 171, 173, 183, 185, 194, 208, 217, 223, 230, 230, 238, 240, 254, 255, 261, 274, 313, 338, 407, 417, 423, 441, 443, 444, 444, 455, 472, 481, 487, 493, 532, 532, 533, 539, 552, 555, 559, 567, 578, 587, 602, 616, 616, 617, 666, 668, 677, 682]}, "(0, 0, ζ)": {"ζ = 0": [-79, -52, 0, 0, 0, 15, 15, 28, 28, 67, 68, 68, 84, 84, 86, 86, 104, 104, 107, 108, 108, 117, 124, 128, 143, 143, 150, 153, 153, 169, 175, 175, 182, 199, 199, 211, 211, 234, 240, 240, 259, 270, 275, 275, 275, 275, 301, 318, 406, 406, 416, 416, 441, 441, 441, 441, 487, 487, 493, 493, 517, 517, 532, 544, 561, 561, 569, 569, 576, 577, 615, 615, 621, 621, 626, 637, 682, 687], "ζ = 1/4*": [-76, -57, 15, 15, 16, 16, 35, 35, 41, 64, 64, 69, 83, 83, 87, 87, 106, 109, 109, 109, 109, 118, 124, 131, 139, 139, 144, 145, 145, 148, 181, 181, 197, 197, 202, 216, 216, 231, 236, 236, 260, 268, 275, 275, 275, 275, 304, 317, 408, 408, 414, 414, 441, 441, 441, 441, 488, 488, 492, 492, 517, 517, 535, 544, 562, 562, 568, 568, 576, 578, 616, 616, 620, 620, 629, 636, 683, 686], "ζ = 1/2": [-68, -68, 18, 18, 18, 18, 51, 51, 51, 51, 67, 67, 86, 86, 86, 86, 113, 113, 113, 113, 114, 114, 121, 121, 136, 136, 136, 136, 141, 141, 190, 190, 190, 190, 221, 221, 226, 226, 226, 226, 264, 264, 275, 275, 275, 275, 311, 311, 411, 411, 411, 411, 441, 441, 441, 441, 490, 490, 490, 490, 517, 517, 541, 541, 565, 565, 565, 565, 577, 577, 618, 618, 618, 618, 633, 633, 685, 685]}}, "density_of_states": {"bin_width_cm-1": 40, "percent_of_modes": [1, 8, 12, 11, 9, 7, 7, 1, 2, 0, 5, 7, 4, 8, 5, 5, 4, 1], "percent_imaginary": 2.5}, "mean_frequency_cm-1": null, "zero_point_energy_meV_per_atom": null, "vibrational_entropy_J_per_K_mol_atoms": null, "isochoric_heat_capacity_J_per_K_mol_atoms": null}, "structure": {"cell": {"a": 6.367, "c": 10.38}, "sites": [["Ba", "2b", "1/3", "2/3", 0], ["Gd", "2b", "1/3", "2/3", 0.3469], ["Zn", "6c", 0.1701, 0.8299, 0.6614], ["Ga", "2a", 0, 0, 0.4113], ["O", "2a", 0, 0, 0.2311], ["O", "6c", 0.1573, 0.8427, 0.4704], ["O", "6c", 0.4935, 0.5065, 0.2089]], "relaxed_in": "r²SCAN", "starting_structure": "a calculated one from the Open Quantum Materials Database"}, "ground_state": {"method": "r²SCAN", "program": "our DFT code", "energy_above_hull_meV_per_atom": 0, "magnetic_order": "ferromagnetic", "kind_of_order_is_decided_in_this_method": false}, "notes_on_the_results": {"notes": ["There are imaginary modes at 4 of the 4 wavevectors that were calculated. The lowest calculated mode is 80i cm⁻¹ at M. It has 93% of its kinetic energy on O. O moves furthest. So the crystal would distort at 0 K, unless zero-point motion prevents it. Heat can make such a structure stable, which harmonic phonons can't show.", "The optical frequencies at Γ are without the shift of the longitudinal modes, which takes none above the highest.", "The sums over the modes don't count as values, since they need every mode to be real. With every imaginary mode, which is 2.5% of all, taken as a real one of the same size, the sums over the zone give a mean frequency of 299 cm⁻¹, a zero-point energy of 55.7 meV per atom, and at 298 K an entropy of 25.7 and a heat capacity of 20.2 J/(K·mol of atoms). The lowest gap in the spectrum runs from 275 to 288 cm⁻¹.", "The forces are those of its calculated ferromagnetic order at 0 K.", "The remaining notes are on the crystal's structure and ground state.", "The magnetic order is undecided, since the lowest states are too close to rank with confidence.", "The gap depends on the order: in r²SCAN and on the same k-points, another state, with opposed spins and no net moment, has a gap that is 0.06 eV wider."]}, "run_times": {"this_property": ["Our DFT code, r²SCAN single point, 77 runs (spin-polarised): from 33 s (26 atoms, 144 k-points) to 3.8 min (52 atoms, 72 k-points) on 16 vCPUs (AMD EPYC), summing to 3.0 h.", "Our DFT code, PBEsol single point, 2 runs (26 atoms, spin-polarised): 28 s (48 k-points) and 64 s (144 k-points) on 4 vCPUs (AMD EPYC).", "Our DFT code, PBEsol relaxation (26 atoms, 48 k-points, spin-polarised, 6 steps): 16 s on 16 vCPUs (AMD EPYC).", "Our DFT code, PBEsol single point with band energies, 2 runs (26 atoms, 144 k-points, spin-polarised): 21 s (bands at 3 k-points) and 37 s (bands at 39 k-points) on 16 vCPUs (AMD EPYC).", "Our DFT code, PBEsol DFPT permittivity and Born charges with their ground state (26 atoms, 75 k-points, further k-points of its own for the field's response, spin-polarised): 78 s on 16 vCPUs (AMD EPYC).", "phonopy, phonon spectrum and thermal properties from given force constants (26 atoms): 7 s on 4 vCPUs (AMD EPYC).", "phonopy, phonon density of states from given force constants (26 atoms): 4 s on 4 vCPUs (AMD EPYC).", "phonopy, phonon dispersion from given force constants (26 atoms): 2 s on 4 vCPUs (AMD EPYC).", "Together these used 50 vCPU-hours."]}}